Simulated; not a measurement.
{"formula": "La5IrGa2", "space_group": "Pbam", "property": "relaxed structure and formation energy", "method": {"name": "r²SCAN", "program": "dft", "known_error": "On alloys and other crystals with few anions or none in our tests, it missed measured formation enthalpies by 0.05 eV per atom and volumes by 1.5% on average. Its competing phases and elements may have used any of our builds. Put on one zero, their energies agreed within 0.13 meV per atom in nine of ten, but about one magnetic run in fifty ended in another state."}, "notes": ["A learned potential took the relaxation's first steps, and DFT finished it. No distortion of lower symmetry was looked for, except any that an order of spins or orbitals brings, so the crystal may be unstable against one.", "The values with spin–orbit coupling rest on a further run, with no atom moved. All the others leave it out.", "The hull is built from a list of measured and predicted phases of these elements, in the same method. Most of those were relaxed by a learned potential and then loosely by DFT, which in a few left the potential's cell as it was.", "In our tests the cohesive energies of 22 transition metals missed by 0.4 eV per atom on average, and a compound carries its elements' errors in proportion.", "The states at the Fermi level are averaged over about 0.1 eV.", "A label such as La1 counts that element's sites, in the structure's order.", "The formation energy is relative to double hcp La, fcc Ir and α-Ga.", "Our list of phases has no other structure of this formula, so none was compared."], "structure": {"cell": {"a": 8.088, "b": 12.32, "c": 4.78}, "sites": [["La", "2a", 0, 0, 0], ["La", "4g", 0.145, 0.2959, 0], ["La", "4h", 0.1868, 0.5751, 0.5], ["Ir", "2c", 0, 0.5, 0], ["Ga", "4h", 0.071, 0.8326, 0.5]], "relaxed_in": "r²SCAN", "before_relaxation": {"source": "a calculated one from the Alexandria database", "space_group": "Pbam", "cell": {"a": 8.113, "b": 12.293, "c": 4.787}, "sites": [["La", "2a", 0, 0, 0], ["La", "4g", 0.1449, 0.2944, 0], ["La", "4h", 0.1866, 0.5743, 0.5], ["Ir", "2c", 0, 0.5, 0], ["Ga", "4h", 0.0717, 0.8336, 0.5]]}}, "values": {"formation_energy_eV_per_atom": -0.624, "energy_above_hull_meV_per_atom": 0, "cohesive_energy_eV_per_atom": 4.68, "band_gap_eV": 0.0, "states_at_fermi_level_per_eV_per_atom": 0.87, "unenhanced_sommerfeld_coefficient_mJ_per_K2_per_mol_of_atoms": 2.04, "density_g_per_cm3": 7.16, "volume_Å3_per_atom": 29.77, "magnetic_order": "none", "formation_energy_with_spin_orbit_eV_per_atom": -0.619, "band_gap_with_spin_orbit_eV": 0.0, "states_at_fermi_level_with_spin_orbit_per_eV_per_atom": 0.86, "dimensions_of_bonding": 3, "is_polar": false, "nearest_neighbours_Å": {"La–Ir": 2.77, "La–Ga": 3.21}, "neighbours": {"La1": "4 Ga at 3.21 Å and 8 La (4 at 3.60, 2 at 3.82 and 2 at 3.83 Å)", "La2": "1 Ir at 2.77 Å, 4 Ga (2 at 3.35 and 2 at 3.36 Å) and 6 La at 3.82 to 3.93 Å", "La3": "2 Ir at 2.98 Å (107° apart), 3 Ga (2 at 3.31 and 1 at 3.57 Å) and 7 La at 3.54 to 3.93 Å", "Ir": "6 La (2 at 2.77 and 4 at 2.98 Å) [octahedron, angles 73 to 107°]", "Ga": "9 La at 3.21 to 3.57 Å"}, "lowest_mixture_of_other_formulas": [{"formula": "La7Ir3", "space_group": "P6_3mc", "share_of_atoms": 0.417, "formation_energy_eV_per_atom": -0.635, "structure_is_from": "the Materials Project"}, {"formula": "La5Ga3", "space_group": "P4/ncc", "share_of_atoms": 0.333, "formation_energy_eV_per_atom": -0.557, "structure_is_from": "the Materials Project"}, {"formula": "LaGa", "space_group": "Cmcm", "share_of_atoms": 0.25, "formation_energy_eV_per_atom": -0.69, "structure_is_from": "the Materials Project"}], "energy_above_that_mixture_meV_per_atom": -1}, "notes_on_the_results": {"notes": ["No lower state came from starting with parallel or opposed spins. The first, coarse run had moments, which died in the relaxation."]}, "run_times": {"relaxation_and_ground_state": ["The learned potential PET-MAD, first guess at the structure, which DFT may not use (16 atoms): 9 s on 4 vCPUs (AMD EPYC).", "r²SCAN single point, 2 runs (16 atoms): 23 s (60 k-points, light settings) and 72 s (24 k-points, spin-polarised) on 4 vCPUs (AMD EPYC).", "r²SCAN single point, 12 runs (16 atoms): from 15 s to 29 s (both of those: 60 k-points, spin-polarised, light settings) on 16 vCPUs, summing to 3.8 min.", "r²SCAN relaxation, 2 runs (16 atoms, 96 k-points, spin-polarised, 8 steps): 82 to 97 s each on 16 vCPUs (AMD EPYC).", "r²SCAN single point with band energies (16 atoms, 96 k-points, bands at 108 k-points): 35 s on 16 vCPUs (AMD EPYC).", "r²SCAN single point with density of states (16 atoms, 54 k-points, 432-point k-mesh for the density of states): 29 s on 16 vCPUs (AMD EPYC).", "r²SCAN+SOC single point with density of states (16 atoms, 54 k-points, 432-point k-mesh for the density of states): 1.8 min on 16 vCPUs (AMD EPYC).", "Together these used 2.7 vCPU-hours."]}}